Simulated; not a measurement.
{"formula": "AlTa3(PO4)6", "space_group": "R3", "property": "lattice thermal conductivity", "of": {"temperature_K": 600}, "method": {"name": "the phonons' Boltzmann equation with three-phonon, four-phonon and isotope scattering, and wave-like tunnelling between branches, on forces from r²SCAN", "program": "The DFT code, phono3py 4.13 and FourPhonon 1.3, with our own scripts for the force constants", "known_error": "In our tests near 300 K, some in PBEsol, crystals that were too anharmonic for this method or had imaginary modes came out at 0.3 to 4 times the measured value."}, "notes": ["The crystal is taken as perfectly ordered, and any mixing of its elements on one kind of site, as in a solid solution, would usually lower the conductivity, and greatly if their masses differ widely.", "An element's sites are numbered in the order in which the structure lists them.", "Wavevectors q are in the reciprocal axes of the conventional cell.", "The values leave out spin–orbit coupling.", "The remaining notes are on the crystal's structure and ground state.", "In a wide-gap oxide of Ti, V, Nb, Ta, Mo or W, the gap in r²SCAN is typically 0 to 15% below the measured edge of absorption, by our tests."], "caution": "Some of these results are doubtful; see the notes after them.", "values": {"conductivity_W_per_m_K": null}, "structure": {"cell": {"a": 8.584, "c": 22.076}, "sites": [["Al", "3a", 0, 0, 0.0004], ["Ta", "3a", 0, 0, 0.2169], ["Ta", "3a", 0, 0, 0.4994], ["Ta", "3a", 0, 0, 0.7151], ["P", "9b", 0.0045, 0.7272, 0.1042], ["P", "9b", 0.0144, 0.296, 0.6083], ["O", "9b", 0.0183, 0.1975, 0.265], ["O", "9b", 0.0324, 0.2005, 0.5517], ["O", "9b", 0.0357, 0.8303, 0.7633], ["O", "9b", 0.0415, 0.844, 0.0501], ["O", "9b", 0.1641, 0.6927, 0.8294], ["O", "9b", 0.1668, 0.4674, 0.329], ["O", "9b", 0.1645, 0.6966, 0.1156], ["O", "9b", 0.1799, 0.4722, 0.6177]], "relaxed_in": "r²SCAN", "starting_structure": "a guess, made by putting other elements into another crystal's structure, and relaxing or resizing it with learned potentials"}, "ground_state": {"method": "r²SCAN", "program": "dft", "energy_above_hull_meV_per_atom": 0, "magnetic_order": "none"}, "notes_on_the_results": {"notes": ["The conductivity isn't settled, since the calculation gives its phonons a mean width of 9.6% of their frequencies, which is too wide for the method, whose limit is 8%. That width may be the method's error, since the crystal has stiff bonds, with phonons up to 1331 cm⁻¹, and where such bonds swing, as in a molecular ion, this method can overstate four-phonon scattering. Without four-phonon scattering, whose calculated rates are unsure once they are so high, the mean width would be 4.5%. The fitted force constants give no imaginary phonon.", "The solution itself came to 1.13 W/(m K), as a mean over directions. That and the figures below may be far off, and count as no values. In our tests, crystals that were too anharmonic mostly came out at 0.4 to 0.9 times their measured conductivities, but CuI at 4 times. The force constants were fitted to the forces in 92 randomly displaced supercells, with Born charges found by perturbation theory with r²SCAN.", "By direction, the solution came to 1.18 W/(m K) in the plane of a and b, and 1.02 along c.", "The heat capacity is 2.56 MJ/(m³ K). In displacements as large as classical thermal motion's, the cubic forces are 18% of the harmonic ones. The strongest bonds set that figure, which says little of a loosely held atom. Over all the modes, most of which carry little heat, the phonons' widths are on average 9.6% of their frequencies, and would be 4.5% without four-phonon scattering. Four-phonon collisions make 47% of the scattering of those that carry the heat.", "Half of the heat is carried by phonons below 71 cm⁻¹, and nine tenths below 360, in a spectrum that reaches 1331 and whose widest gap runs from 665 to 940. Half is carried by free paths of over 0.89 nm, in modes that hold 1.5% of the heat capacity. Half is carried by phonons that are faster than 2.2 km/s, and half by those that live longer than 0.46 ps. These medians follow whichever modes still carry the heat, so more scattering can raise them.", "By frequency, in steps of 50 cm⁻¹ from zero, the shares of the heat are 42, 18, 16, 4, 6, 2, 2, 3 and 3%, with 5% above 450. By branch, counted from the lowest at each wavevector, the first 6 carry 25, 20, 4, 2, 2 and 4%, and the other 96 together 42%.", "These are the 8 modes with the largest shares of the heat on this mesh of 225 wavevectors, each with its number of equivalent wavevectors, its frequency, speed and lifetime, and their joint share: branch 2 at q = (1/5, 0, 0), ×6, 36 cm⁻¹, 3.8 km/s, 2.5 ps, 7.2%; branch 1 at q = (0, 1/5, 1/3), ×6, 32 cm⁻¹, 3.8 km/s, 2.8 ps, 6.4%; branch 2 at q = (0, 1/5, 1/3), ×6, 37 cm⁻¹, 3.3 km/s, 3.1 ps, 5.3%; branch 1 at q = (1/5, 0, 1/3), ×6, 35 cm⁻¹, 3.7 km/s, 1.8 ps, 3.9%; branch 1 at q = (1/5, 0, 0), ×6, 34 cm⁻¹, 3.7 km/s, 1.3 ps, 3.4%; branch 1 at q = (0, 0, 1/3), ×2, 20 cm⁻¹, 4.0 km/s, 6.3 ps, 3.3%; branch 2 at q = (1/5, 0, 1/3), ×6, 41 cm⁻¹, 3.4 km/s, 1.6 ps, 3.0%; branch 1 at q = (1/5, 0, 2/3), ×6, 38 cm⁻¹, 3.0 km/s, 2.1 ps, 2.2%. The modes nearest Γ also stand for the longer waves that the mesh misses, so their shares, and those of the lowest frequencies, depend on the mesh. The four-phonon rates are sampled at random, so the lifetime and share of a mode that is scattered mostly that way can be far off.", "It would be 31% higher without four-phonon scattering, the same with one isotope of each element, and the same by relaxation times, which treat every collision as resisting the flow. Tunnelling between modes gives 77% of it, or 0.87 W/(m K), which is left out of the shares of the heat above. Our own correction for the longest sound waves, which phono3py's mesh samples poorly, gives 3% of the conductivity. In grains of 100 nm, whose walls scatter every phonon, it is 1.12 W/(m K), or 99% as much. That includes 0.87 W/(m K) of tunnelling, which was calculated again with the walls' scattering added to the modes' widths. Of the heat in those grains, tunnelling aside, half is carried below 76 cm⁻¹ and nine tenths below 373, and the lowest three branches carry 46%. With tunnelling, the conductivity within such a grain is 1.17 W/(m K) along a, 1.17 along b and 1.01 along c. Tunnelling isn't calculated again for the mean values without four-phonon scattering and with one isotope of each element, but is held at 0.87 W/(m K).", "By the fitted force constants, the lowest optical mode at Γ is 52 cm⁻¹, moving the atoms mostly perpendicular to c, with 97% of its kinetic energy on O (16% on O3 and 16% on O8); and the lowest mode of the waves that double the cell, at q = (1/2, 0, 1/2), is 31 cm⁻¹, with 66% of its kinetic energy on O (14% on O4 and 12% on O3), 19% on Ta and 15% on P (10% on P1). Under 40 cm⁻¹ the fit can be off by tens of cm⁻¹, and can hide a weak instability. A mode can be low because its atoms are heavy, so these shares needn't show which atom is held most loosely.", "At 600 K its phonons are strongly damped. Heat then also shifts their frequencies, which is left out, and can change the value by a third or more. The widths and the four-phonon share may be too high, and the conductivity too low, since the crystal has stiff bonds, with phonons up to 1331 cm⁻¹, and where such bonds swing, as in a molecular ion, this method can overstate four-phonon scattering.", "A separate calculation of its harmonic spectrum, by frozen waves, found no imaginary mode at its own wavevectors."]}, "run_times": {"this_property": ["Drawing of randomly displaced supercells: 10 s on 4 vCPUs (Intel Xeon).", "r²SCAN single point, 96 runs: from 6 s (102 atoms, 2 k-points) to 91 s (170 atoms, 4 k-points) on 16 vCPUs, summing to 29 min.", "r²SCAN DFPT permittivity and Born charges with their ground state (34 atoms, 25 k-points, further k-points of its own for the field's response): 27 s on 16 vCPUs (AMD EPYC).", "phono3py and FourPhonon, phonon Boltzmann transport with three-phonon scattering and randomly sampled four-phonon processes, after a fit of force constants to given forces (34 atoms, 225 three-phonon q-points): 15 min on 16 vCPUs (Intel Xeon).", "Together these used 12 vCPU-hours."]}}